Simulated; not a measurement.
{"formula": "Y2Si2O7", "space_group": "P2_1/m", "property": "point defect", "of": {"defect": "Mg on Y's site"}, "method": {"name": "HSE06 supercell at one k-point, with the atoms held where r²SCAN left them after a search in PBEsol, and corrected for its size", "program": "VASP 6.6.1, with our DFT code for the band gap and the permittivities, and pydefect 0.10.1 for the correction", "known_error": "Only two deep acceptors' levels were checked, which were 0.06 and 0.13 eV deeper than measured; it binds localised holes less deeply than our study in r²SCAN, by up to 2 eV in the widest gaps."}, "notes": ["Charges from +1 to −1 were calculated, in a supercell of 66 atoms whose images lie 9.5 Å apart. There, at one mean-value k-point, away from Γ, VASP relaxed nine defect structures with PBEsol, and then, with r²SCAN, the best at each charge that the defect held. A relaxation stops, often at its first step in the second functional, once it is predicted to gain under 4 meV more in the first or 8 meV in the second, and that gain is counted. One that runs out of steps may have up to 50 meV left. The size correction (after Kumagai and Oba) uses a static permittivity of 8.8 to 10.1 by axis.", "Only the nearest neighbours are listed, so longer bonds may be left out.", "The remaining notes are on the crystal's structure and ground state.", "A real form can lie above another if it is made at high pressure or temperature. DFT can also misrank two forms, as r²SCAN puts rutile above anatase, and hcp Co above bcc.", "The gap in r²SCAN is typically 20 to 30% too narrow, by our tests."], "caution": "Some of these results are doubtful; see the notes after them.", "structure": {"cell": {"a": 5.039, "b": 8.074, "c": 7.342, "beta": 108.82}, "sites": [["Y", "4f", 0.2296, 0.0079, 0.2521], ["Si", "2e", 0.1532, 0.25, 0.5732], ["Si", "2e", 0.7131, 0.25, 0.1326], ["O", "2e", 0.4279, 0.25, 0.1856], ["O", "2e", 0.9288, 0.25, 0.6872], ["O", "2e", 0.9897, 0.25, 0.3354], ["O", "4f", 0.2173, 0.5847, 0.9663], ["O", "4f", 0.3305, 0.0805, 0.5934]], "relaxed_in": "r²SCAN", "starting_structure": "a calculated one from the Materials Project"}, "values": {"host_band_gap_eV": 7.07, "stable_charges": [0, -1], "further_charges_may_be_stable": true, "transition_levels": [{"charges": "0/-1", "above_valence_band_eV": 1.04, "below_conduction_band_eV": 6.03}]}, "ground_state": {"method": "r²SCAN", "program": "our DFT code", "energy_above_hull_meV_per_atom": 6, "magnetic_order": "none"}, "notes_on_the_results": {"notes": ["VASP then ran HSE06 on two of the defect's structures and on the perfect cell, with the atoms held. Those are the states that were stable in r²SCAN or might become so, and the hybrid hasn't tested any other charge. The valence-band top is the perfect cell's highest level, moved by r²SCAN's step from its k-point to the true top, and the gap of 7.1 eV is HSE06's by our DFT code.", "As the Fermi level rises through the gap, the defect's charge goes from 0 to −1. (0/−1) lies 1.04 eV above the valence-band top and 6.03 eV below the conduction-band bottom. No positive state was found to be stable in the gap (but no starting structure put a second hole into the first one's distortion).", "Counting from the valence-band top, the study from r²SCAN's energies, in the same gap, has (0/−1) at 1.84 eV. That study's energy at a charge of 0 isn't plain r²SCAN's, whose self-interaction tends to spread a carrier. The trapped hole's energy is taken from its orbital, as calculated in the same structure without that carrier.", "At a charge of −1, it has 5 O at 1.99 to 2.44 Å, where Y had 7 O at 2.21 to 2.48 Å (of which 2 O are now 2.73 to 2.80 Å away), and lies 0.3 Å off the site. At a charge of 0, with one unpaired electron and 70% of the atoms' spin on one O, it has 5 O at 1.98 to 2.50 Å, where Y had 7 O at 2.21 to 2.48 Å (of which 2 O are now 2.90 to 2.93 Å away), and lies 0.4 Å off the site.", "With self-interaction taken out, the study in r²SCAN traps a hole 1.84 eV from the valence-band top, at a charge of 0. Methods can differ by half an eV or more on such a carrier, even on one structure.", "HSE06 often makes so wide a gap too narrow, by a few tenths of an eV or, in the widest, by over 2 eV, so levels may lie further from one edge or both than is given, and one just inside the true gap may be missed.", "The remaining notes are on the crystal's structure and ground state.", "The crystal lies 6 meV per atom above another structure of this formula, a measured one (COD 2013549) in space group C2/m."]}, "run_times": {"this_property": ["Our DFT code, r²SCAN single point (22 atoms, 36 k-points): 6 s on 4 vCPUs (AMD EPYC 9R45).", "Our DFT code, HSE06 single point with band energies (22 atoms, 24 k-points, bands at 1 k-point): 43 s on 16 vCPUs (AMD EPYC).", "Our DFT code, r²SCAN single point with band energies (22 atoms, 72 k-points, bands at 4 k-points): 31 s on 4 vCPUs (Intel Xeon Platinum 8259CL).", "Our DFT code, r²SCAN DFPT Γ-point phonons, permittivity and Born charges with their ground state (22 atoms, 36 k-points, further k-points of its own for the field's response): 3.3 min on 4 vCPUs (Intel Xeon Platinum 8259CL).", "pydefect, finite-size charge corrections, 19 runs: 2 to 4 s each on 4 vCPUs (AMD EPYC), summing to 59 s.", "Its runs, timed or not, include those on the perfect crystal, and the semilocal search for the defect's structures."]}}